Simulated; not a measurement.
{"formula": "TlBeCl3", "space_group": "C2/m", "property": "refractive index and optical absorption", "method": {"name": "r²SCAN with spin–orbit coupling, by independent particles, with the shift that would give HSE06's gap without the coupling, and without excitons, local fields or phonons", "program": "dft", "known_error": "In our tests it missed 15 measured gaps of compounds of Tl, Pb or Bi by 0.4 eV on average, mostly too low, and eight refractive indices were 4% too high."}, "notes": ["Each transition is smeared by 0.1 eV, which limits how well an onset is placed.", "In our tests on five halides of Tl or Pb, HSE06's gap with the coupling was 0.4 to 1.0 eV narrower than the measured one.", "The remaining notes are on the crystal's structure and ground state.", "Without spin–orbit coupling, the gap in r²SCAN+rVV10 of a halide of Tl or Pb is typically about 10% too narrow.", "With spin–orbit coupling a gap in r²SCAN+rVV10 is usually too narrow, so it needn't be nearer the real one than the gap without."], "values": {"refractive_index_at_long_wavelengths": 1.9, "electronic_permittivity": 3.63, "refractive_index_at_589_nm": 1.95, "refractive_index_at_589_nm_by_polarisation": {"at 32° from a": 1.93, "at 34° from c": 1.95, "along b": 1.96}, "birefringence_at_long_wavelengths": 0.028, "birefringence_at_589_nm": 0.03, "abbe_number": 29, "onset_of_direct_absorption_at_1_per_μm_eV": 4.94, "onset_above_band_gap_eV": 0.39, "onset_of_direct_absorption_at_10_per_μm_eV": 5.26, "direct_absorption_at_589_nm_per_μm": 0, "efficiency_of_an_ideal_solar_cell_0.5_μm_thick_by_direct_absorption_percent": 0.0}, "structure": {"cell": {"a": 10.615, "b": 8.752, "c": 5.171, "beta": 91.94}, "sites": [["Tl", "4i", 0.1729, 0, 0.7498], ["Be", "4g", 0, 0.3441, 0], ["Cl", "4i", 0.3979, 0, 0.2103], ["Cl", "8j", 0.113, 0.2191, 0.2271]], "relaxed_in": "r²SCAN+rVV10", "starting_structure": "a calculated one from the Open Quantum Materials Database"}, "ground_state": {"method": "r²SCAN+rVV10", "program": "dft", "energy_above_hull_meV_per_atom": 0, "magnetic_order": "none"}, "notes_on_the_results": {"notes": ["Every transition is moved up by 0.52 eV, which without the coupling would make the least direct gap 4.93 eV, as in HSE06. The coupling narrows r²SCAN's least direct gap by 0.38 eV, to 4.03 eV, which the shift makes 4.55 eV. It narrows r²SCAN's band gap by 0.38 eV, and the same change turns the 4.93 eV in HSE06 into 4.55 eV.", "Direct absorption that is under 1 per μm, but can still matter in a thick piece, begins at the least direct gap of 4.55 eV.", "Some polarisation reaches 1 per μm at 4.90 eV, and at 5.01 eV all of them do, a spread of 0.12 eV. The first polarisation lies along a and the last nearly perpendicular to the ab plane, 88° apart.", "Up to 12 eV, the mean ε₂, smoothed by 0.1 eV, has peaks of 3.6 at 5.7 eV and 5.7 at 7.5 eV.", "Without the coupling, by the same functional and shift, absorption would reach 1 per μm at 5.35 eV, which is 0.42 eV above its band gap of 4.93 eV; the spread between polarisations would be 0.17 eV; the index at 589 nm would be 1.93; the Abbe number would be 31.5; a film's efficiency would be 0.0%."]}, "run_times": {"this_property": ["r²SCAN single point, 2 runs (10 atoms): 10 s (48 k-points) and 15 s (180 k-points) on 4 vCPUs (Intel Xeon).", "r²SCAN single point with band energies (10 atoms, 48 k-points, bands at 87 k-points): 4 s on 16 vCPUs (AMD EPYC).", "r²SCAN single point with band energies (10 atoms, 48 k-points, bands at 5 k-points): 9 s on 4 vCPUs (Intel Xeon).", "HSE06 single point with band energies (10 atoms, 36 k-points, bands at 4 k-points): 7 s on 16 vCPUs (AMD EPYC).", "r²SCAN+SOC single point with band energies (10 atoms, 48 k-points, with a search for the band edges over many further k-points): 5 s on 16 vCPUs (AMD EPYC).", "r²SCAN+SOC single point with independent-particle optics (10 atoms, 75 k-points, 2,025-point k-mesh for the optics, 162 bands): 5.5 min on 16 vCPUs (Intel Xeon).", "r²SCAN single point with independent-particle optics (10 atoms, 75 k-points, 2,025-point k-mesh for the optics, 81 bands): 23 s on 16 vCPUs (AMD EPYC).", "r²SCAN single point with independent-particle optics (10 atoms, 64 k-points, 81 bands, k·p interpolation between the k-points): 57 s on 4 vCPUs (Intel Xeon).", "Together these used 1.7 vCPU-hours."]}}